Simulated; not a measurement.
{"formula": "YInTeO6", "space_group": "P-31c", "property": "orbital make-up of the electronic states", "method": {"name": "r²SCAN, with Löwdin's projections of the states", "program": "our DFT code", "known_error": "In our tests on 61 crystals, our DFT code and VASP agreed within 0.05 eV on a centre and 1 point on a share nine times in ten, but another choice of orbitals often changes a share by 10 to 60% of itself, and typically moves a centre by 0.1 eV, or by 0.3 for an early metal's d and 0.7 for a metal's p."}, "notes": ["Our DFT code projects the states on free atoms' orbitals, made orthogonal by Löwdin's method, and our own script averages over energy, so counts and shares are approximate.", "A shell's centre is the mean energy of the middle 80% of its filled states, over all its element's atoms, and its marks are the means around their 10% and 90% points. Its count includes its share of the bonds, so a formally empty shell has one too.", "What a shell has below the lowest energy that is counted, as in the 2s bands of N, O and F, is left out, so its count can be short.", "Energies are from the valence-band top, and states are counted down to −12 eV, or −17 for In 5s and Te 5s. A shell may have gaps between its marks, so its centre is a mean and needn't be a level. Weight in a distant band can pull a mark far out, and the centre too.", "The shares of the highest filled and the lowest empty state are means over any states that are degenerate with them. Those within 0.3 eV can differ, since a flatter band nearby can outweigh that state.", "The d shell of Y is wide enough to take in part of the neighbours' states, so its weight in the filled states can be too high.", "These states are calculated without spin–orbit coupling, which would split In 5p and Te 5p.", "The remaining notes are on the crystal's structure and ground state.", "The gap in r²SCAN is typically 20 to 30% too narrow, by our tests."], "caution": "Some of these results are doubtful; see the notes after them.", "structure": {"cell": {"a": 5.349, "c": 9.566}, "sites": [["Y", "2b", 0, 0, 0], ["In", "2c", "1/3", "2/3", 0.25], ["Te", "2d", "2/3", "1/3", 0.25], ["O", "12i", 0.0329, 0.3704, 0.6363]], "relaxed_in": "r²SCAN", "starting_structure": "a calculated one from the Alexandria database"}, "values": {"filled_shells": {"Y 4d": {"electrons_per_atom": 1.0, "centre_eV": -2.65, "lower_mark_eV": -5.2, "upper_mark_eV": -0.7}, "In 5s": {"electrons_per_atom": 0.5, "centre_eV": -4.65, "lower_mark_eV": -6.3, "upper_mark_eV": -3.9}, "In 5p": {"electrons_per_atom": 0.7, "centre_eV": -2.99, "lower_mark_eV": -5.0, "upper_mark_eV": -1.4}, "Te 5s": {"electrons_per_atom": 0.7, "centre_eV": -8.85, "lower_mark_eV": -9.0, "upper_mark_eV": -8.7}, "Te 5p": {"electrons_per_atom": 1.2, "centre_eV": -4.87, "lower_mark_eV": -5.2, "upper_mark_eV": -4.0}, "O 2p": {"electrons_per_atom": 5.0, "centre_eV": -2.01, "lower_mark_eV": -4.9, "upper_mark_eV": -0.2}}, "shares_within_0.3_eV_of_the_valence_band_top_percent": {"O 2p": 96, "Y 4d": 1, "the rest": 2}, "shares_within_0.3_eV_of_the_conduction_band_bottom_percent": {"O 2p": 26, "Te 5s": 17, "In 5s": 15, "Y 4d": 1, "In 5p": 1, "the rest": 41}, "shares_of_the_highest_filled_state_percent": {"O 2p": 96, "Y 4d": 2, "the rest": 2}, "shares_of_the_lowest_empty_state_percent": {"O 2p": 23, "Te 5s": 17, "In 5s": 15, "Y 4d": 1, "the rest": 45}}, "ground_state": {"method": "r²SCAN", "program": "our DFT code", "energy_above_hull_meV_per_atom": 34, "magnetic_order": "none"}, "notes_on_the_results": {"notes": ["The rest of the states lies in shells that aren't named, such as most elements' outer s, or in no orbital, as between the atoms. At the conduction-band bottom it is so large that the named shells are a poor description. Most metals' empty p shells aren't projected on, so their neighbours' counts and shares take in part of that weight."]}, "run_times": {"this_property": ["Our DFT code, r²SCAN single point with density of states (18 atoms, 108 k-points, 864-point k-mesh for the density of states): 14 s on 16 vCPUs (AMD EPYC)."]}}